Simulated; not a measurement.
{"formula": "Cs2AgVS4", "space_group": "Fddd", "property": "relaxed structure and ground state", "method": {"name": "rVV10", "program": "VASP 6.6.1", "in_general": "The crystal is relaxed with density functional theory in VASP, a plane-wave PAW code, using rVV10, a nonlocal van der Waals functional, with spin. DFT starts from a learned potential's guess (PET-MAD or PET-OMat) where that lies near the starting structure, and from the starting structure too where the guess goes far. A few collinear magnetic orders are tried wherever a moment survives, and the relaxation keeps the starting symmetry unless such an order lowers it. All this is at 0 K, for perfectly ordered crystals, without zero-point energy, spin–orbit coupling or a Hubbard U. VASP gives the energies, forces and stresses, and our own optimiser moves the atoms and the cell, with the stress corrected for the finite cutoff."}, "values": {"volume_Å3_per_atom": 30.66, "density_g_per_cm3": 3.74, "formation_energy_eV_per_atom": -1.055, "band_gap_eV": 1.36, "least_direct_gap_eV": 1.52, "magnetic_order": "none"}, "structure": {"origin_choice": 2, "cell": {"a": 5.873, "b": 13.961, "c": 23.93}, "sites": [["Cs", "16g", 0.125, 0.125, 0.4447], ["Ag", "8a", 0.125, 0.125, 0.125], ["V", "8b", 0.125, 0.125, 0.625], ["S", "32h", 0.0786, 0.2811, 0.9293]], "relaxed_in": "rVV10", "starting_structure": "a measured one from the Crystallography Open Database", "before_relaxation": {"space_group": "Fddd", "origin_choice": 2, "cell": {"a": 5.846, "b": 13.943, "c": 24.241}, "sites": [["Cs", "16g", 0.125, 0.125, 0.446], ["Ag", "8a", 0.125, 0.125, 0.125], ["V", "8b", 0.125, 0.125, 0.625], ["S", "32h", 0.0788, 0.2821, 0.9278]]}}, "measured": ["Measured at an unlisted temperature: a = 5.846 Å, b = 13.943 Å and c = 24.241 Å (Tillinski et al., Zeitschrift für anorganische und allgemeine Chemie, 1998; COD 1509287). The relaxed volume is 0.7% smaller. In the measured cell, the relaxed fractional coordinates put every atom within 0.04 Å of its measured place."], "notes_on_the_results": {"notes": ["Relaxed Cs₂AgVS₄: space group Fddd, 16 atoms in the primitive cell, 30.66 Å³ per atom, 3.74 g/cm³", "Neighbours: Cs has 8 S at 3.46 to 3.90 Å. Ag has 4 S at 2.54 Å and 2 V at 2.94 Å [AgS₄ tetrahedron, angles 93 to 118°]. V has 4 S at 2.20 Å and 2 Ag at 2.94 Å [VS₄ tetrahedron, angles 107 to 114°]. S has 1 V at 2.20 Å, 1 Ag at 2.54 Å (V–S–Ag 76°) and 4 Cs at 3.46 to 3.90 Å.", "Formation energy: −1.055 eV per atom, from bcc Cs (space group Im-3m), fcc Ag (space group Fm-3m), bcc V (space group Im-3m) and orthorhombic S₈ (space group Fddd).", "Magnetism: no moments survive from a start with parallel spins.", "Band gap (rVV10): 1.36 eV, indirect, from a point near k = (0.52, 0, 0.06) to Γ. The least direct gap is 1.52 eV, at a point near k = (0.5, 0, 0.05). Here k is in the reciprocal axes of the conventional cell."]}, "run_times": {"this_calculation": ["VASP, rVV10 single point, 2 runs (16 atoms): 68 s (48 k-points) and 2.5 min (12 k-points, spin-polarised, light settings) on 32 vCPUs.", "The learned potential PET-OMat, finite-difference Hessian to precondition DFT's relaxation (16 atoms): 12 s on 4 vCPUs (AMD EPYC).", "VASP, rVV10 relaxation (16 atoms, 12 k-points, 5 steps): 8.4 min on 32 vCPUs (Intel Xeon).", "VASP, rVV10 single point with band energies (16 atoms, 20 k-points, bands at 130 k-points): 4.6 min on 32 vCPUs (AMD EPYC).", "Together these used 8.9 vCPU-hours."]}}